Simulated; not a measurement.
{"formula": "CuNb13O33", "space_group": "C2/m", "property": "point defect", "of": {"defect": "F on O's site", "site": ["O", "4i", 0.1959, 0, 0.5267]}, "method": {"name": "HSE06 supercell at one k-point, with the atoms held where r²SCAN left them after a search in PBEsol, and corrected for its size", "program": "VASP 6.6.1, with our DFT code for the band gap and the permittivities, and pydefect 0.10.1 for the correction"}, "notes": ["Only the nearest neighbours are listed, so longer bonds may be left out.", "The remaining notes are on the crystal's structure and ground state.", "r²SCAN binds monovalent Cu in oxides too weakly against divalent Cu and the metal, by about 0.1 eV for each Cu atom in our test against measurement. So it makes Cu₂O unstable against CuO and Cu, though the real one is stable.", "r²SCAN puts Cu's and Ag's filled d levels too high, so such a compound's gap is typically 0.8 to 1.5 eV too narrow, and can close."], "caution": "Some of these results are doubtful; see the notes after them.", "values": {"host_band_gap_eV": 1.97, "stable_charges": [1, 0], "transition_levels": [{"charges": "+1/0", "above_valence_band_eV": null, "below_conduction_band_eV": null}]}, "structure": {"cell": {"a": 22.619, "b": 3.811, "c": 15.502, "beta": 91.55}, "sites": [["Cu", "2a", 0, 0, 0], ["Nb", "2c", 0, 0, 0.5], ["Nb", "4i", 0.0694, 0, 0.7285], ["Nb", "4i", 0.088, 0, 0.1805], ["Nb", "4i", 0.1389, 0, 0.9665], ["Nb", "4i", 0.156, 0, 0.4082], ["Nb", "4i", 0.2242, 0, 0.6384], ["Nb", "4i", 0.2927, 0, 0.8726], ["O", "2d", 0, 0.5, 0.5], ["O", "4i", 0.0125, 0, 0.2116], ["O", "4i", 0.0345, 0, 0.6198], ["O", "4i", 0.0731, 0, 0.0486], ["O", "4i", 0.0825, 0, 0.4531], ["O", "4i", 0.102, 0, 0.8649], ["O", "4i", 0.129, 0, 0.2896], ["O", "4i", 0.1526, 0, 0.6931], ["O", "4i", 0.1821, 0, 0.113], ["O", "4i", 0.1959, 0, 0.5267], ["O", "4i", 0.2235, 0, 0.9307], ["O", "4i", 0.2512, 0, 0.3624], ["O", "4i", 0.2664, 0, 0.7637], ["O", "4i", 0.3201, 0, 0.5989], ["O", "4i", 0.3456, 0, 0.0028], ["O", "4i", 0.3884, 0, 0.8336], ["O", "4i", 0.4294, 0, 0.2536]], "relaxed_in": "r²SCAN", "starting_structure": "a measured one from the Crystallography Open Database"}, "ground_state": {"method": "r²SCAN", "program": "our DFT code", "energy_above_hull_meV_per_atom": 3, "magnetic_order": "none"}, "notes_on_the_results": {"notes": ["By its imaginary polar vibration the perfect crystal would distort at 0 K, and these numbers are for the undistorted form.", "Charges from +1 to −1 were calculated, in a supercell of 141 atoms whose images lie 11.4 Å apart. There, at one mean-value k-point, away from Γ, VASP relaxed twelve defect structures with PBEsol, and then, with r²SCAN, the best at each charge that the defect held. A relaxation stops, often at its first step in the second functional, once it is predicted to gain under 4 meV more in the first or 8 meV in the second, and that gain is counted. One that runs out of steps may have up to 50 meV left. The size correction (after Kumagai and Oba) uses a static permittivity taken as 42 to over 200 by axis. In our DFT code's perturbation theory with r²SCAN a polar vibration is imaginary, at 131i cm⁻¹, so the crystal has no static permittivity of its own, and that vibration is taken as real and very soft. Of three sites it is on the one that is lowest at a charge of +1, by 0.58 and 1.45 eV in PBEsol. Its other charges were started only there, and on another site its levels may differ. Of the 17 sites that O has, only three were calculated.", "VASP then ran HSE06 on two of the defect's structures and on the perfect cell, with the atoms held. Those are the states that were stable in r²SCAN or might become so, and the hybrid hasn't tested any other charge. The valence-band top is the perfect cell's highest level, moved by r²SCAN's step from its k-point to the true top, and the gap of 2.0 eV is HSE06's by our DFT code.", "A carrier is widely spread in the hybrid. In so small a cell its exchange with itself and the size correction then make its level too deep, so that isn't settled.", "As the Fermi level rises through the gap, the defect's charge goes from +1 to 0. (+1/0) isn't settled, and came out 1.95 eV above the valence-band top and 0.02 eV below the conduction-band bottom. No negative state was found to be stable in the gap.", "Counting from the valence-band top, the study from r²SCAN's energies, in the same gap, has (+1/0) shallow, under 0.01 eV from the conduction-band bottom by a hydrogen-like model.", "At a charge of +1, it has 2 Nb at 2.04 to 2.16 Å, where O had 2 Nb at 1.83 to 2.02 Å. At a charge of 0, with one unpaired electron, it has 2 Nb at 2.03 to 2.16 Å, where O had 2 Nb at 1.83 to 2.02 Å.", "At a charge of 0 a carrier has a wide orbital, which in so small a cell gains up to 0.07 eV too much by exchange with itself, so it may be bound that much less.", "At a charge of −1 the extra electrons spread widely from each of the search's usual starting structures that settled in PBEsol, whose conduction band lies too low. So four distorted starting structures were relaxed again at a k-point where that band lies 0.25 eV higher. None gave a settled structure with those electrons localised in the gap. A DX centre isn't ruled out."], "on_the_method": {"known_error": "Twenty donors' levels were 0.13 eV from measured ones on average, but the eight deeper than 0.1 eV were 0.3 off and the worst 1.2."}}, "run_times": {"this_property": ["Our DFT code, r²SCAN single point (47 atoms, 20 k-points): 11 s on 16 vCPUs (AMD EPYC).", "Our DFT code, HSE06 single point with band energies (47 atoms, 20 k-points, bands at 3 k-points): 8.5 min on 32 vCPUs (Intel Xeon).", "Our DFT code, r²SCAN single point with band energies (47 atoms, 40 k-points, bands at 4 k-points): 11 s on 16 vCPUs (AMD EPYC).", "Our DFT code, r²SCAN DFPT Γ-point phonons, permittivity and Born charges with their ground state (47 atoms, 40 k-points, further k-points of its own for the field's response): 9.4 min on 16 vCPUs (AMD EPYC).", "pydefect, finite-size charge corrections, 14 runs: 2 to 6 s each on 4 vCPUs, summing to 49 s.", "Its runs, timed or not, include those on the perfect crystal, and the semilocal search for the defect's structures."]}}